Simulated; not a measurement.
{"series": "Core levels after adsorption of light diatomic gases on bare Cu(111)", "what_changes": "the molecule", "about": "These values are gathered from the members' own records, and the series may have further members that aren't given here. A pair of members is compared in the methods that have both. The methods disagree on it if two put it in opposite orders, each by more than any stated margin, and it's otherwise too close to tell if one is within that margin. Signs are counted likewise. A percentage is null where the mean size is within the margin. Agreement between methods doesn't show that they're right.", "quantities": [{"quantity": "O 1s binding energy from the Fermi level, in eV", "methods_and_checks": ["Plane-wave PAW DFT in VASP 6.6.1, as the difference of total energies with and without a core hole, corrected on a surface for the hole's periodic images. Each functional takes the same structure, which r²SCAN+rVV10 in our DFT code relaxed, mostly from a learned potential's proposal. Each element's binding energies are tied to one measured line, so the functionals' agreement on their size shows little, and it's their changes between members that test them. The runs have a frozen core, and on our test molecules r²SCAN's 2p shifts of Al, Si, P and S were on average 6 to 7% larger than all-electron PySCF's, by up to 0.6 eV, and some metals' were off by as large a share or more. A small shift whose initial- and final-state parts nearly cancel can be off by a larger one. A member with unlike atoms of an element gives the sort that its note names. Unless the quantity names an element, that atom can be of another element from one member to the next, as the one that binds comes first. Outside metals each face has its own zero, its vacuum level, so a change of binding energy between faces includes that of their potentials, and spectra wouldn't show it as it stands. Members can differ in their site and coverage, and their own records have the known errors."], "members": [{"member": "NO", "note": "1s of O in NO, bonded to N", "r²SCAN": 530.51, "RPBE": 530.61, "PBEsol": 530.74}, {"member": "O2", "note": "1s of O in O2, bonded to O, and to 2 Cu of the surface", "r²SCAN": 530.21, "RPBE": 530.28, "PBEsol": 530.47}], "agreement": {"margin": 0.1, "all methods": {"on_each_member's_sign": {"agree": 2, "disagree": 0}, "on_each_pair's_order": {"agree": 1, "disagree": 0}}, "RPBE against r²SCAN": {"on_each_member's_sign": {"agree": 2, "disagree": 0}, "on_each_pair's_order": {"agree": 1, "disagree": 0}, "mean_difference": 0.085, "mean_absolute_difference_as_percent_of_the_mean_size": 0.0, "mean_absolute_difference_in_changes_between_members_as_percent_of_their_mean_size": 10.0}, "PBEsol against r²SCAN": {"on_each_member's_sign": {"agree": 2, "disagree": 0}, "on_each_pair's_order": {"agree": 1, "disagree": 0}, "mean_difference": 0.245, "mean_absolute_difference_as_percent_of_the_mean_size": 0.0, "mean_absolute_difference_in_changes_between_members_as_percent_of_their_mean_size": 10.0}}}, {"quantity": "shift from the substrate's own line, of a surface atom that the species has changed, in eV", "methods_and_checks": ["Plane-wave PAW DFT in VASP 6.6.1, as the difference of total energies with and without a core hole, corrected on a surface for the hole's periodic images. Each functional takes the same structure, which r²SCAN+rVV10 in our DFT code relaxed, mostly from a learned potential's proposal. Each element's binding energies are tied to one measured line, so the functionals' agreement on their size shows little, and it's their changes between members that test them. The runs have a frozen core, and on our test molecules r²SCAN's 2p shifts of Al, Si, P and S were on average 6 to 7% larger than all-electron PySCF's, by up to 0.6 eV, and some metals' were off by as large a share or more. A small shift whose initial- and final-state parts nearly cancel can be off by a larger one. A member with unlike atoms of an element gives the sort that its note names. Unless the quantity names an element, that atom can be of another element from one member to the next, as the one that binds comes first. Outside metals each face has its own zero, its vacuum level, so a change of binding energy between faces includes that of their potentials, and spectra wouldn't show it as it stands. Members can differ in their site and coverage, and their own records have the known errors."], "members": [{"member": "NO", "note": "2p3/2 of surface Cu bonded to 9 Cu, and to N of the species", "r²SCAN": -0.01, "RPBE": -0.01, "PBEsol": 0.0}, {"member": "O2", "note": "2p3/2 of surface Cu bonded to 9 Cu, and to O of the species", "r²SCAN": -0.46, "RPBE": -0.45, "PBEsol": -0.45}], "agreement": {"margin": 0.1, "all methods": {"on_each_member's_sign": {"agree": 1, "disagree": 0, "too_close_to_tell": 1}, "on_each_pair's_order": {"agree": 1, "disagree": 0}}, "RPBE against r²SCAN": {"on_each_member's_sign": {"agree": 1, "disagree": 0, "too_close_to_tell": 1}, "on_each_pair's_order": {"agree": 1, "disagree": 0}, "mean_difference": 0.005, "mean_absolute_difference_as_percent_of_the_mean_size": 2.1, "mean_absolute_difference_in_changes_between_members_as_percent_of_their_mean_size": 2.2}, "PBEsol against r²SCAN": {"on_each_member's_sign": {"agree": 1, "disagree": 0, "too_close_to_tell": 1}, "on_each_pair's_order": {"agree": 1, "disagree": 0}, "mean_difference": 0.01, "mean_absolute_difference_as_percent_of_the_mean_size": 4.3, "mean_absolute_difference_in_changes_between_members_as_percent_of_their_mean_size": 0.0}}}]}